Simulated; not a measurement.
{"formula": "ScNpTiO6", "space_group": "P4_2nm", "property": "relaxed structure and formation energy", "method": {"name": "r²SCAN", "program": "dft", "known_error": "On compounds of Pa to Cm in our tests, with or without rVV10, it missed over 50 measured formation enthalpies by 0.07 to 0.08 eV per atom and 147 volumes by 2.2% on average."}, "notes": ["A learned potential took the relaxation's first steps, and DFT finished it. No distortion of lower symmetry was looked for, except any that an order of spins or orbitals brings, so the crystal may be unstable against one.", "The values with spin–orbit coupling rest on a further run, with no atom moved and the spins started along c. All the others leave it out. With Pa to Cm we haven't tested the coupling's effect on the formation energy against measurement, and it can differ much between functionals and between programs.", "The hull is built from a list of measured and predicted phases of these elements, in the same method. Most of those were relaxed by a learned potential and then loosely by DFT, which in a few left the potential's cell as it was.", "In our tests the cohesive energies of 22 transition metals missed by 0.4 eV per atom on average, and a compound carries its elements' errors in proportion.", "In our tests the cohesive energies of Th to Cm missed by up to 1 eV per atom.", "A label such as O1 counts that element's sites, in the structure's order.", "Our list of phases has no other structure of this formula, so none was compared.", "A partly filled 5f shell has several states in r²SCAN, and a calculation can end in one that is up to 0.1 eV per atom above the lowest, with another gap and another ranking of the magnetic orders.", "The moments on neptunium are the spins alone, without the orbital moment, which opposes the spin and is usually as large or larger. The real moments on neptunium, and their order, may be quite different, or they may vanish.", "Neptunium has no stable isotope, so this crystal is radioactive.", "With spin–orbit coupling a gap in r²SCAN is usually too narrow, so it needn't be nearer the real one than the gap without.", "r²SCAN can choose the wrong magnetic order, or give one to a crystal that really has none."], "values": {"formation_energy_eV_per_atom": -3.421, "energy_above_hull_meV_per_atom": null, "cohesive_energy_eV_per_atom": 6.77, "band_gap_eV": 1.01, "gap_is_direct": false, "least_direct_gap_eV": 1.08, "density_g_per_cm3": 6.33, "volume_Å3_per_atom": 12.42, "magnetic_order": "ferromagnetic", "kind_of_order_is_decided_in_this_method": true, "net_moment_μB_per_formula_unit": 2.0, "formation_energy_with_spin_orbit_eV_per_atom": -3.438, "band_gap_with_spin_orbit_eV": 0.84, "dimensions_of_bonding": 3, "is_polar": true, "nearest_neighbours_Å": {"Ti–O": 1.89, "Sc–O": 2.08, "Np–O": 2.11}, "neighbours": {"Sc": "6 O (2 at 2.08, 2 at 2.13 and 2 at 2.14 Å) [ScO₆ octahedron, angles 74 to 102°]", "Np": "6 O (2 at 2.11, 2 at 2.12 and 2 at 2.18 Å) [NpO₆ octahedron, angles 75 to 101°]", "Ti": "6 O (2 at 1.89, 2 at 2.02 and 2 at 2.04 Å) [TiO₆ octahedron, angles 79 to 99°]", "O1": "1 Ti at 1.89 Å, 1 Sc at 2.08 Å and 1 Np at 2.18 Å", "O2": "1 Ti at 2.02 Å, 1 Np at 2.11 Å and 1 Sc at 2.14 Å", "O3": "1 Ti at 2.04 Å, 1 Np at 2.12 Å and 1 Sc at 2.13 Å"}, "shortest_distances_of_other_pairs_Å": {"Sc–Ti": 3.09, "Sc–Np": 3.21, "Np–Ti": 3.22}, "lowest_mixture_of_other_formulas": null, "energy_above_that_mixture_meV_per_atom": null}, "structure": {"cell": {"a": 4.844, "c": 9.526}, "sites": [["Sc", "2a", 0, 0, 0], ["Np", "2a", 0, 0, 0.3372], ["Ti", "2a", 0, 0, 0.6758], ["O", "4c", 0.1821, 0.1821, 0.8255], ["O", "4c", 0.1882, 0.1882, 0.5124], ["O", "4c", 0.2026, 0.2026, 0.1692]], "relaxed_in": "r²SCAN", "before_relaxation": {"source": "a calculated one from the Alexandria database", "space_group": "P4_2nm", "cell": {"a": 4.867, "c": 9.595}, "sites": [["Sc", "2a", 0, 0, 0], ["Np", "2a", 0, 0, 0.3361], ["Ti", "2a", 0, 0, 0.673], ["O", "4c", 0.1856, 0.1856, 0.8258], ["O", "4c", 0.1883, 0.1883, 0.5122], ["O", "4c", 0.203, 0.203, 0.1694]]}}, "notes_on_the_results": {"notes": ["Through its 6 O, Sc shares edges with 1 Np and 1 Ti, and corners with 4 Np and 4 Ti. Through its 6 O, Np shares edges with 1 Sc and 1 Ti, and corners with 4 Sc and 4 Ti. Through its 6 O, Ti shares edges with 1 Sc and 1 Np, and corners with 4 Sc and 4 Np.", "The formation energy is relative to hcp Sc (ferromagnetic in r²SCAN, unlike the real metal; the moments lower that metal by about 40 meV per Sc atom), α-Np, ω-Ti (lower in r²SCAN than its usual form) and O₂ molecules.", "The band gap is indirect, from a point near k = (0.26, 0.26, 0.05) to Γ. Both edges of the gap belong to the majority spin. The least direct gap within one spin lies at a point near k = (0.21, 0.21, 0). r²SCAN puts the filled 5f levels of neptunium too high and the empty ones too low, so the real gap may be much wider than r²SCAN's, as it was by 1.5 to 2 eV in our tests of three dioxides. Here k is in the reciprocal axes of the conventional cell.", "A run with spin–orbit coupling can settle in several states, so it was started both afresh and from the saved density of a run without the coupling. The start from the density gives the values with the coupling, since it ended 32 meV per Np atom below the fresh start, which had a gap of 0.71 eV. These starts can't rule out a still lower state. Each run that read the density was on the DFT code, and its time includes a repeat of the run that saved it."]}, "run_times": {"relaxation_and_ground_state": ["The learned potential PET-OMat, first guess at the structure, which DFT may not use (18 atoms): 14 s on 4 vCPUs (AMD EPYC).", "r²SCAN single point, 10 runs: from 15 s (18 atoms, 32 k-points, light settings) to 53 s (36 atoms, 16 k-points, spin-polarised, light settings) on 4 vCPUs (Intel Xeon), summing to 6.1 min.", "r²SCAN single point, 12 runs (spin-polarised): from 21 s (36 atoms, 16 k-points, light settings) to 77 s (18 atoms, 32 k-points, light settings) on 16 vCPUs (Intel Xeon), summing to 9.1 min.", "r²SCAN relaxation (18 atoms, 100 k-points, spin-polarised, 10 steps): 3.6 min on 16 vCPUs (Intel Xeon).", "r²SCAN single point with band energies, 3 runs (18 atoms, 200 k-points, spin-polarised): from 43 s (bands at 33 k-points) to 61 s (bands at 47 k-points) on 16 vCPUs (Intel Xeon), summing to 2.6 min.", "r²SCAN single point with band energies (18 atoms, 32 k-points, bands at 19 k-points, spin-polarised): 49 s on 4 vCPUs (Intel Xeon).", "r²SCAN+SOC single point with band energies, 2 runs (18 atoms, 32 k-points): 92 s (bands at 19 k-points) and 9.4 min (with a search for the band edges over many further k-points) on 16 vCPUs (Intel Xeon).", "r²SCAN+SOC single point with band energies, 2 runs (18 atoms, 32 k-points): 3.2 min (bands at 19 k-points) and 14 min (with a search for the band edges over many further k-points) on 4 vCPUs (Intel Xeon).", "Together these used 8.6 vCPU-hours."]}}